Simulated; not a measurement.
{"series": "CO* → C* + O* on TaSi₂(10-12)", "what_changes": "the layer that covers the face", "about": "These values are gathered from the members' own records, and the series may have further members that aren't given here. A pair of members is compared in the methods that have both. The methods disagree on it if two put it in opposite orders, each by more than any stated margin, and it's otherwise too close to tell if one is within that margin. Signs are counted likewise. A percentage is null where the mean size is within the margin. Agreement between methods doesn't show that they're right.", "quantities": [{"quantity": "the top above the free molecule, in eV", "methods_and_checks": ["Plane-wave PAW DFT. rev-vdW-DF2 made the structures and vibrations, from starts that learned potentials proposed, and r²SCAN+rVV10, optB88-vdW and RPBE are single points on those structures. optB88-vdW is close kin to rev-vdW-DF2, so their agreement shows little. RPBE has no dispersion, so it binds large fragments too weakly, to the slab and to each other. A star marks what is adsorbed. Energies are electronic, with no zero-point energy unless they say so. PET-MAD ran with D3 dispersion. A covered cell keeps its whole layer, and no barrier to getting through that is counted. Against 15 barriers of small molecules on Ru, Rh, Ir and NiAl, derived from measurements (three are those of functionals that match molecular beams, one of them RPBE), the mean absolute error was 0.41 eV (46% of the mean size) in rev-vdW-DF2, 0.50 (55%) in r²SCAN+rVV10, 0.35 (39%) in optB88-vdW and 0.16 (18%) in RPBE. On average rev-vdW-DF2 put the 7 from the gas 0.56 eV (77%) too low, the 5 splittings on the surface 0.29 eV (31%) too low and the 3 recombinations 0.28 eV (22%) too high. In rev-vdW-DF2, 29 differences between them of over 0.2 eV (0.87 on average) were 58% off, and 86% had the right sign. So rev-vdW-DF2 missed our pass mark (0.2 eV and 25%, with differences under 50% off and 85% right in sign). RPBE met it. Trends between faces are barely tested. No measured case had a halogen, a precursor or a large ligand, or was on Mo or a silicide. That check is of clean faces. Among spectators only two values were checked, water's binding among O on Ru and CO's barrier to burning among O on Rh (with 0.44 of a layer, against the measured 0.5), and the mean absolute error was 0.18 eV (20% of the mean size) in rev-vdW-DF2, 0.33 (37%) in r²SCAN+rVV10, 0.18 (21%) in optB88-vdW and 0.27 (30%) in RPBE. These are too few for a pass."], "members": [{"member": "none", "rev-vdW-DF2": -0.4, "r²SCAN+rVV10": -0.38, "optB88-vdW": -0.37, "RPBE": 0.39}, {"member": "O*, 9 in the cell, or 5.9 a nm²", "note": "Its own record lists doubts.", "rev-vdW-DF2": -0.12, "r²SCAN+rVV10": -0.23, "optB88-vdW": -0.08, "RPBE": 0.48}, {"member": "Si*, 24 in the cell, or 15.7 a nm²", "note": "Its own record lists doubts. ", "rev-vdW-DF2": -0.32, "r²SCAN+rVV10": -0.43, "optB88-vdW": -0.38, "RPBE": 0.43}], "agreement": {"margin": 0.05, "all methods but RPBE": {"on_each_member's_sign": {"agree": 3, "disagree": 0}, "on_each_pair's_order": {"agree": 2, "disagree": 0, "too_close_to_tell": 1}}, "all methods": {"on_each_member's_sign": {"agree": 0, "disagree": 3}, "on_each_pair's_order": {"agree": 1, "disagree": 0, "too_close_to_tell": 2}}, "r²SCAN+rVV10 against rev-vdW-DF2": {"on_each_member's_sign": {"agree": 3, "disagree": 0}, "on_each_pair's_order": {"agree": 2, "disagree": 0, "too_close_to_tell": 1}, "mean_difference": -0.0667, "mean_absolute_difference_as_percent_of_the_mean_size": 28.6, "mean_absolute_difference_in_changes_between_members_as_percent_of_their_mean_size": 46.4}, "optB88-vdW against rev-vdW-DF2": {"on_each_member's_sign": {"agree": 3, "disagree": 0}, "on_each_pair's_order": {"agree": 2, "disagree": 0, "too_close_to_tell": 1}, "mean_difference": 0.00333, "mean_absolute_difference_as_percent_of_the_mean_size": 15.5, "mean_absolute_difference_in_changes_between_members_as_percent_of_their_mean_size": 35.7}, "RPBE against rev-vdW-DF2": {"on_each_member's_sign": {"agree": 0, "disagree": 3}, "on_each_pair's_order": {"agree": 1, "disagree": 0, "too_close_to_tell": 2}, "mean_difference": 0.713, "mean_absolute_difference_as_percent_of_the_mean_size": 254.8, "mean_absolute_difference_in_changes_between_members_as_percent_of_their_mean_size": 67.9}}}]}